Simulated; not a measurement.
{"formula": "Sr2MgIn3Sn4", "space_group": "P-4m2", "property": "orbital make-up of the electronic states", "method": {"name": "r²SCAN, with Löwdin's projections of the states", "program": "our DFT code", "known_error": "In our tests on 61 crystals, our DFT code and VASP agreed within 0.05 eV on a centre and 1 point on a share nine times in ten, but another choice of orbitals often changes a share by 10 to 60% of itself, and typically moves a centre by 0.1 eV, or by 0.3 for an early metal's d and 0.7 for a metal's p."}, "notes": ["Our DFT code projects the states on free atoms' orbitals, made orthogonal by Löwdin's method, and our own script averages over energy, so counts and shares are approximate.", "A shell's centre is the mean energy of the middle 80% of its filled states, over all its element's atoms, and its marks are the means around their 10% and 90% points. Its count includes its share of the bonds, so a formally empty shell has one too.", "Energies are from the Fermi level, and states are counted down to −17 eV. A shell may have gaps between its marks, so its centre is a mean and needn't be a level. Weight in a distant band can pull a mark far out, and the centre too.", "Densities of states are of both spins, and are converged to about 5%, except beside narrow peaks and in dips. Those at the Fermi level are averaged over about 0.1 eV, so beside a steep edge they take in its tail.", "The rest of the states lies in shells that aren't named, such as most elements' outer s, or in no orbital, as between the atoms. Most metals' empty p shells aren't projected on, so their neighbours' counts and shares take in part of that weight.", "The empty d shell of Sr is projected on for the shares, and not for the counts.", "The d shell of Sr is wide enough to take in part of the neighbours' states, so its weight at the Fermi level can be too high.", "These states are calculated without spin–orbit coupling, which would split In 5p and Sn 5p.", "The remaining notes are on the crystal's structure and ground state.", "r²SCAN puts grey tin, the reference for Sn, about 0.1 eV per atom too far below white tin, the metal (against the real difference in Mehl et al., arXiv:2010.07168). So a metal's formation energy can be about 0.1 eV too high for each Sn atom, as our fit to measured intermetallics also finds, with a wide scatter. That changes its energy above the hull only where elemental Sn is a competing phase."], "structure": {"cell": {"a": 5.202, "c": 11.191}, "sites": [["Sr", "2g", 0, 0.5, 0.257], ["Mg", "1a", 0, 0, 0], ["In", "1b", 0.5, 0.5, 0], ["In", "2g", 0, 0.5, 0.6245], ["Sn", "1c", 0.5, 0.5, 0.5], ["Sn", "1d", 0, 0, 0.5], ["Sn", "2g", 0, 0.5, 0.8751]], "relaxed_in": "r²SCAN", "starting_structure": "a calculated one from the Alexandria database"}, "values": {"filled_shells": {"In 5s": {"electrons_per_atom": 1.2, "centre_eV": -6.11, "lower_mark_eV": -9.5, "upper_mark_eV": -1.8}, "In 5p": {"electrons_per_atom": 2.2, "centre_eV": -3.75, "lower_mark_eV": -8.4, "upper_mark_eV": -1.0}, "Sn 5s": {"electrons_per_atom": 1.5, "centre_eV": -7.42, "lower_mark_eV": -9.6, "upper_mark_eV": -2.6}, "Sn 5p": {"electrons_per_atom": 3.1, "centre_eV": -2.76, "lower_mark_eV": -6.4, "upper_mark_eV": -0.8}}, "states_at_the_fermi_level_per_eV_per_atom": 0.28, "mean_states_per_eV_per_atom_in_ranges_from_the_fermi_level": {"−1.5 to 0 eV": 0.37, "−0.3 to 0 eV": 0.31, "0 to 0.3 eV": 0.3, "0 to 1.5 eV": 0.47}, "shares_at_the_fermi_level_percent": {"Sn 5p": 34, "In 5p": 20, "In 5s": 12, "Sr 4d": 11, "Sn 5s": 9, "the rest": 14}, "states_at_the_fermi_level_per_eV_per_atom_of_its_element": {"Sr 4d": 0.16, "In 5s": 0.11, "In 5p": 0.19, "Sn 5s": 0.063, "Sn 5p": 0.23}}, "ground_state": {"method": "r²SCAN", "program": "our DFT code", "energy_above_hull_meV_per_atom": 85, "magnetic_order": "none"}, "notes_on_the_results": {"notes": ["Within 1.5 eV of the Fermi level the density of states, per eV and atom and averaged over about 0.1 eV, is highest (0.68) at the upper end of that range. Within 1.5 eV of the Fermi level it is lowest (0.28) at the Fermi level."]}, "run_times": {"this_property": ["Our DFT code, r²SCAN single point with density of states, 2 runs (10 atoms, 196 k-points, 1,014-point k-mesh for the density of states): 21 s each on 16 vCPUs (AMD EPYC).", "Of these, the runs added for the analysis of the shells (methods run: r²SCAN) used 5.6 vCPU-minutes.", "Of these, the runs added for the analysis of the Fermi level (methods run: r²SCAN) used 5.6 vCPU-minutes.", "A calculation may also rest on runs that weren't added for it."]}}